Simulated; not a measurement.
{"formula": "SrO2", "space_group": "Pnma", "property": "electric field gradients and quadrupole couplings", "method": {"name": "r²SCAN", "program": "dft", "known_error": "In our tests on 74 crystals, 83 quadrupole couplings of various elements lay typically 10% from the measured ones, and within 25% four times in five, though small ones can be far off."}, "notes": ["The gradients are for atoms at rest. Vzz is the tensor's principal value of largest size. A coupling is the size of eQVzz/h, for the isotope's tabulated quadrupole moment Q (Stone, IAEA, INDC(NDS)-0833, 2021). A site's number counts its element's sites in the structure's order.", "The remaining notes are on the crystal's structure and ground state.", "The crystal's structure is within 0.1 Å of space group Immm.", "The gap in r²SCAN is typically 20 to 30% too narrow, by our tests."], "caution": "Some of these results are doubtful; see the notes after them.", "values": {"sites": {"Sr": {"Vzz_1e21_V_per_m2": -4.18, "asymmetry": 0.9, "isotope": "87Sr", "quadrupole_coupling_size_MHz": 30.8, "highest_NQR_line_MHz": 4.78}, "O1": {"Vzz_1e21_V_per_m2": 30.0, "asymmetry": 0.08, "Vzz_axis": "along c (towards a neighbouring O)", "isotope": "17O", "quadrupole_coupling_size_MHz": 18.6, "highest_NQR_line_MHz": 5.56}, "O2": {"Vzz_1e21_V_per_m2": 30.4, "asymmetry": 0.07, "Vzz_axis": "along c (towards a neighbouring O)", "isotope": "17O", "quadrupole_coupling_size_MHz": 18.8, "highest_NQR_line_MHz": 5.64}}}, "structure": {"cell": {"a": 8.463, "b": 4.895, "c": 4.402}, "sites": [["Sr", "4c", 0.125, 0.25, 0.2432], ["O", "4c", 0.3708, 0.25, 0.5745], ["O", "4c", 0.3794, 0.25, 0.9141]], "relaxed_in": "r²SCAN", "starting_structure": "a calculated one from the Materials Project"}, "ground_state": {"method": "r²SCAN", "program": "dft", "energy_above_hull_meV_per_atom": 23, "magnetic_order": "none"}, "notes_on_the_results": {"notes": ["By Löwdin's projections, O1's p orbital along the axis of Vzz holds 1.04 electrons, and the two across it 1.82 each on average; O2's p orbital along the axis of Vzz holds 1.03 electrons, and the two across it 1.82 each on average. These counts move charge from anions to cations, so they compare only between sites with like neighbours, and to about 0.03 electron. They can explain a change of tens of percent in a gradient, but no smaller one.", "Where the asymmetry is near 1, Vzz's sign and axis say little.", "The remaining notes are on the crystal's structure and ground state.", "The crystal's relaxation moved far from the starting structure.", "The crystal lies 23 meV per atom above another structure of this formula, one from OQMD in space group C2/c.", "Another structure of this formula, a measured one (COD 1010114) in space group I4/mmm, lies 13 meV per atom below the crystal."]}, "run_times": {"this_property": ["r²SCAN single point with electric field gradients (12 atoms, 216 k-points): 9 s on 4 vCPUs (AMD EPYC).", "r²SCAN single point (12 atoms, 216 k-points): 12 s on 4 vCPUs (AMD EPYC).", "Together these used 84 vCPU-seconds."]}}